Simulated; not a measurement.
{"series": "Rh in the voids of amorphous diborides", "what_changes": "the metal", "about": "These values are gathered from the members' own records, and the series may have further members that aren't given here. A pair of members is compared in the methods that have both. The methods disagree on it if two put it in opposite orders, each by more than any stated margin, and it's otherwise too close to tell if one is within that margin. Signs are counted likewise. A percentage is null where the mean size is within the margin. Agreement between methods doesn't show that they're right.", "quantities": [{"quantity": "the mean solution energy of an extra atom that was put into a void, against its element, in eV", "methods_and_checks": ["Plane-wave PAW DFT, on paths that a learned potential proposed, in cells of 100 to 120 atoms that learned potentials quenched. The other methods are single points on them, and PBEsol's and RPBE's are scaled to their own volumes. This missed its check. It rests on three loose measurements of Cu's activation energy, with a mark of 25% on average. The last probably includes the energy of solution, and our mean top over the element is 58% under it. We found no value that we could use for amorphous Ta–N, Ta–Si–N, Ti–Si–N, W–N or a carbide. In 32 scored cases in metallic glasses the same barrier was on average 53% off, and too low in all. So these single hops' barriers and rates shouldn't be taken for those of long-range diffusion. No solution energy was checked. Sites differ, so in nitrides and carbides a case's mean solution energy has a standard error of about 0.24 eV (34% of its typical size), and its mean barrier one of 0.23 eV (18%). In other hosts those are 0.16 eV (26%) and 0.18 eV (16%)."], "members": [{"member": "amorphous TiB₂", "note": "In 2 of 6 places it took a host atom's site. Its record has doubts on 3 of 6 places.", "PBEsol": -1.36, "RPBE": -1.12}, {"member": "amorphous ZrB₂", "note": "In 2 of 6 places it took a host atom's site. Its record has doubts on 1 of 6 places.", "r²SCAN": -0.86, "PBEsol": -0.92, "RPBE": -0.81}, {"member": "amorphous TaB₂", "note": "In 2 of 6 places it took a host atom's site. Its record has doubts on 1 of 6 places.", "r²SCAN": -0.3, "PBEsol": -0.57, "RPBE": -0.32}]}, {"quantity": "the mean barrier of the lowest single hop that was found from where it came to rest, in eV", "methods_and_checks": ["Plane-wave PAW DFT, on paths that a learned potential proposed, in cells of 100 to 120 atoms that learned potentials quenched. The other methods are single points on them, and PBEsol's and RPBE's are scaled to their own volumes. This missed its check. It rests on three loose measurements of Cu's activation energy, with a mark of 25% on average. The last probably includes the energy of solution, and our mean top over the element is 58% under it. We found no value that we could use for amorphous Ta–N, Ta–Si–N, Ti–Si–N, W–N or a carbide. In 32 scored cases in metallic glasses the same barrier was on average 53% off, and too low in all. So these single hops' barriers and rates shouldn't be taken for those of long-range diffusion. No solution energy was checked. Sites differ, so in nitrides and carbides a case's mean solution energy has a standard error of about 0.24 eV (34% of its typical size), and its mean barrier one of 0.23 eV (18%). In other hosts those are 0.16 eV (26%) and 0.18 eV (16%)."], "members": [{"member": "amorphous TiB₂", "note": "In 2 of 6 places it took a host atom's site. Its record has doubts on 3 of 6 places.", "r²SCAN": 1.79, "PBEsol": 1.79, "RPBE": 1.69}, {"member": "amorphous ZrB₂", "note": "In 2 of 6 places it took a host atom's site. Its record has doubts on 1 of 6 places.", "r²SCAN": 1.98, "PBEsol": 2.06, "RPBE": 1.89}, {"member": "amorphous TaB₂", "note": "In 2 of 6 places it took a host atom's site. Its record has doubts on 1 of 6 places.", "r²SCAN": 1.97, "PBEsol": 1.99, "RPBE": 1.81}], "agreement": {"margin": 0.05, "all methods": {"on_each_member's_sign": {"agree": 3, "disagree": 0}, "on_each_pair's_order": {"agree": 2, "disagree": 0, "too_close_to_tell": 1}}, "PBEsol against r²SCAN": {"on_each_member's_sign": {"agree": 3, "disagree": 0}, "on_each_pair's_order": {"agree": 2, "disagree": 0, "too_close_to_tell": 1}, "mean_difference": 0.0333, "mean_absolute_difference_as_percent_of_the_mean_size": 1.7, "mean_absolute_difference_in_changes_between_members_as_percent_of_their_mean_size": 42.1}, "RPBE against r²SCAN": {"on_each_member's_sign": {"agree": 3, "disagree": 0}, "on_each_pair's_order": {"agree": 2, "disagree": 0, "too_close_to_tell": 1}, "mean_difference": -0.117, "mean_absolute_difference_as_percent_of_the_mean_size": 6.1, "mean_absolute_difference_in_changes_between_members_as_percent_of_their_mean_size": 36.8}}}, {"quantity": "the mean energy at that hop's top, against the guest's element, in eV", "methods_and_checks": ["Plane-wave PAW DFT, on paths that a learned potential proposed, in cells of 100 to 120 atoms that learned potentials quenched. The other methods are single points on them, and PBEsol's and RPBE's are scaled to their own volumes. This missed its check. It rests on three loose measurements of Cu's activation energy, with a mark of 25% on average. The last probably includes the energy of solution, and our mean top over the element is 58% under it. We found no value that we could use for amorphous Ta–N, Ta–Si–N, Ti–Si–N, W–N or a carbide. In 32 scored cases in metallic glasses the same barrier was on average 53% off, and too low in all. So these single hops' barriers and rates shouldn't be taken for those of long-range diffusion. No solution energy was checked. Sites differ, so in nitrides and carbides a case's mean solution energy has a standard error of about 0.24 eV (34% of its typical size), and its mean barrier one of 0.23 eV (18%). In other hosts those are 0.16 eV (26%) and 0.18 eV (16%)."], "members": [{"member": "amorphous TiB₂", "note": "In 2 of 6 places it took a host atom's site. Its record has doubts on 3 of 6 places.", "PBEsol": 0.43, "RPBE": 0.57}, {"member": "amorphous ZrB₂", "note": "In 2 of 6 places it took a host atom's site. Its record has doubts on 1 of 6 places.", "r²SCAN": 1.12, "PBEsol": 1.14, "RPBE": 1.08}, {"member": "amorphous TaB₂", "note": "In 2 of 6 places it took a host atom's site. Its record has doubts on 1 of 6 places.", "r²SCAN": 1.67, "PBEsol": 1.42, "RPBE": 1.49}]}]}